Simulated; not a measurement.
{"formula": "Pt4GaBi5", "space_group": "C2/m", "property": "orbital make-up of the electronic states", "method": {"name": "r²SCAN, with Löwdin's projections of the states", "program": "our DFT code", "known_error": "In our tests on 61 crystals, our DFT code and VASP agreed within 0.05 eV on a centre and 1 point on a share nine times in ten, but another choice of orbitals often changes a share by 10 to 60% of itself, and typically moves a centre by 0.1 eV, or by 0.3 for an early metal's d and 0.7 for a metal's p."}, "notes": ["Our DFT code projects the states on free atoms' orbitals, made orthogonal by Löwdin's method, and our own script averages over energy, so counts and shares are approximate.", "A shell's centre is the mean energy of the middle 80% of its filled states, over all its element's atoms, and its marks are the means around their 10% and 90% points. Its count includes its share of the bonds, so a formally empty shell has one too.", "Energies are from the Fermi level, and states are counted down to −12 eV, or −17 for Ga 4s, Ga 4p, Bi 6s and Bi 6p. A shell may have gaps between its marks, so its centre is a mean and needn't be a level. Weight in a distant band can pull a mark far out, and the centre too.", "Densities of states are of both spins, and are converged to about 5%, except beside narrow peaks and in dips. Those at the Fermi level are averaged over about 0.1 eV, so beside a steep edge they take in its tail.", "The rest of the states lies in shells that aren't named, such as most elements' outer s, or in no orbital, as between the atoms. Most metals' empty p shells aren't projected on, so their neighbours' counts and shares take in part of that weight.", "These states are calculated without spin–orbit coupling, which would split Bi 6p and Pt 5d."], "structure": {"cell": {"a": 19.209, "b": 4.075, "c": 7.076, "beta": 117.52}, "sites": [["Pt", "4i", 0.1453, 0, 0.2768], ["Pt", "4i", 0.4703, 0, 0.7598], ["Ga", "2a", 0, 0, 0], ["Bi", "2c", 0, 0, 0.5], ["Bi", "4i", 0.3109, 0, 0.4159], ["Bi", "4i", 0.3665, 0, 1.0162]], "relaxed_in": "r²SCAN", "starting_structure": "a calculated one from the Alexandria database"}, "values": {"filled_shells": {"Pt 5d": {"electrons_per_atom": 9.0, "centre_eV": -3.43, "lower_mark_eV": -5.2, "upper_mark_eV": -1.6}, "Ga 4s": {"electrons_per_atom": 1.2, "centre_eV": -7.31, "lower_mark_eV": -9.4, "upper_mark_eV": -1.3}, "Ga 4p": {"electrons_per_atom": 2.1, "centre_eV": null, "lower_mark_eV": null, "upper_mark_eV": -1.1}, "Bi 6s": {"electrons_per_atom": 1.9, "centre_eV": -10.92, "lower_mark_eV": -12.3, "upper_mark_eV": -4.9}, "Bi 6p": {"electrons_per_atom": 3.0, "centre_eV": -3.09, "lower_mark_eV": -6.1, "upper_mark_eV": -0.6}}, "states_at_the_fermi_level_per_eV_per_atom": 0.42, "mean_states_per_eV_per_atom_in_ranges_from_the_fermi_level": {"−1.5 to 0 eV": 0.55, "−0.3 to 0 eV": 0.42, "0 to 0.3 eV": 0.41, "0 to 1.5 eV": 0.39}, "shares_at_the_fermi_level_percent": {"Bi 6p": 57, "Pt 5d": 22, "Ga 4p": 6, "Bi 6s": 4, "Ga 4s": 2, "the rest": 9}, "states_at_the_fermi_level_per_eV_per_atom_of_its_element": {"Pt 5d": 0.23, "Ga 4s": 0.089, "Ga 4p": 0.24, "Bi 6s": 0.033, "Bi 6p": 0.48}}, "ground_state": {"method": "r²SCAN", "program": "our DFT code", "energy_above_hull_meV_per_atom": 119, "magnetic_order": "none"}, "notes_on_the_results": {"notes": ["Part of Ga 4p lies far down, among the s bands, which pull its lower mark down to −10.2 eV, and can pull its centre too, which comes out at −4.80 eV, so neither is given as a value.", "Within 1.5 eV of the Fermi level the density of states, per eV and atom and averaged over about 0.1 eV, is highest (0.71) at the lower end of that range. Within 1.5 eV of the Fermi level it is lowest (0.30) at +0.85 eV."]}, "run_times": {"this_property": ["Our DFT code, r²SCAN single point with density of states (10 atoms, 486 k-points, 2,890-point k-mesh for the density of states): 83 s on 16 vCPUs (AMD EPYC)."]}}